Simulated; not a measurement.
{"material": "amorphous SiO₂/largely crystalline HfO₂ with an oxide layer of 75% Tb and 25% Ca", "family": "dipole layers between amorphous silica and largely crystalline hafnia", "design": {"dopant": "Tb", "codopant": "Ca", "share": 25}, "added_cations_1e14_per_cm2": {"Ca": 1.81, "Tb": 5.44}, "method": "Learned potentials made this structure. NEP89 quenched the two films, and PET-MAD relaxed them, and then, with every mass set to 25 u, melted the middle of the stack at 5000 K, held it at 3200 K for 4.5 ps, cooled it to 1400 K in 9 ps and then to 100 K, and relaxed it. r²SCAN in our DFT code at 500 eV (PAW, Γ point, dipole correction) then relaxed it for up to 12 steps, towards 0.12 eV/Å. Atoms tagged 0 stayed where the potentials put them, and those tagged 2 moved as one body. The undoped stacks' and crystalline oxides' values were calculated beforehand in our DFT code, with the same PAW files. A threshold shift is the vacuum step of a blank, which is the same stack with a layer of HfO₂, less this stack's. The learned potential is poor for open 4f shells, so it melted Y in place of Tb, and only the DFT relaxation tells the two apart. There Tb is trivalent, with its 4f electrons held in the core, so their levels are left out of the gap.", "check_against_measurements": "This method missed its check: for six elements, differences between mean shifts were 0.32 V off, where 0.25 was allowed and predicting no change gives 0.44. That supports a large change's direction, and not its size. The other quantities are unchecked. No measured shift was compared for Ca. No measured shift was compared for Tb.", "limits": "There is no silicon channel, gate metal or fixed charge, and the layer was put at the interface by hand. The potentials have no explicit long-range electrostatics. PET-MAD's energies favour large dipoles more than r²SCAN's do, so it probably exaggerates differences between layers. The slab's free faces can set its gap. The melt's height is fixed by an assumed volume for each oxide, which the added thickness mostly repeats.", "note": "This is one small glass. Its step scatters from glass to glass by 0.6 to 1.2 V, depending on the layer, so only the mean of many is a prediction. A state's shares are as our DFT code divides it among the atoms, and another division would give other shares.", "caution": "Some of these results are doubtful; see the notes after them.", "zero_of_the_shifts": "The blank only adds HfO₂ to HfO₂, which should shift nothing, yet its vacuum step lies 0.26 ± 0.05 V from that of the stack with no layer, for an unknown cause. So the zero of these shifts is unsure by about that much, and those from the blank were mostly more negative than the measured ones.", "threshold_shift_of_all_cells_V": {"mean": -0.544, "standard_error": 0.074, "cells": 127, "mean_from_the_stack_with_no_layer": -0.282}, "r2SCAN": {"vacuum_step_hafnia_less_silica_eV": -1.536, "slab_gap_eV": 4.112, "highest_filled_state_shares": {"O": 0.95, "Si": 0.01, "Hf": 0.01, "Tb": 0.02, "Ca": 0.0}, "lowest_empty_state_shares": {"O": 0.4, "Si": 0.0, "Hf": 0.6, "Tb": 0.0, "Ca": 0.0}, "threshold_shift_V": -0.057, "largest_force_left_eV_per_angstrom": 0.113, "dopants": {"Ca": {"effective_coordination_number": 4.59, "oxygen_bond_angstrom": 2.341, "share_of_its_oxygens_on_Si": 0.67, "share_of_its_oxygens_on_Hf": 0.22}, "Tb": {"effective_coordination_number": 5.04, "oxygen_bond_angstrom": 2.257, "share_of_its_oxygens_on_Si": 0.38, "share_of_its_oxygens_on_Hf": 0.58}}, "Si_O_Si_bridges": 43, "oxygens_on_one_Si": 10, "O_O_bonds": 0}, "structure_from_the_learned_potentials": {"cell_angstrom": [10.5, 10.5, 29.0], "elements": "O O O Si O O Si O O Si Si Si O O Si Si O Si O Si O Si Si Si O O Si O Si O O O Si Si O O Si O O Si O O Si O O O O O O O O O O Si O Si Si O O Si O O O O O O O O Si O O O O O O O Hf Hf Hf Hf Hf Hf O Hf O Hf O O O O Hf O Hf O O O Hf O O Hf O O O O O O Hf Hf O O O O Hf Hf O O O O O O O O O O Hf O O O O O Hf Hf Hf Hf O Hf O Hf O O O O O Hf O O O O O Tb Tb O O O O O Tb Ca Tb Tb Tb Ca O", "tags": "1001000010000011101111011111001000101000010000101111001100011000011101012112222121111112122211222211221111112121212121112122212122112222121212211111111111111111111", "positions_angstrom": [[1.206, 9.71, 12.762], [1.394, 6.51, 7.421], [8.62, 4.161, 5.164], [9.596, 5.938, 10.526], [8.257, 10.079, 8.703], [5.277, 7.773, 5.635], [3.845, 8.242, 6.203], [9.301, 0.424, 6.602], [5.328, 8.587, 9.933], [4.896, 7.31, 8.914], [1.675, 0.043, 8.789], [8.517, 4.153, 8.292], [9.757, 8.275, 7.335], [2.667, 0.768, 7.752], [8.027, 10.37, 10.224], [6.494, 3.086, 11.303], [5.218, 2.45, 12.087], [6.628, 7.547, 6.489], [4.178, 6.356, 10.035], [2.473, 9.77, 11.78], [4.027, 1.898, 9.83], [6.318, 9.128, 14.257], [4.367, 3.67, 6.206], [6.204, 9.209, 11.172], [9.208, 0.758, 10.817], [0.232, 5.256, 11.396], [7.009, 5.996, 12.261], [8.998, 0.371, 13.371], [2.022, 5.938, 6.038], [6.277, 7.185, 8.056], [6.479, 0.262, 10.527], [3.202, 4.806, 6.072], [3.911, 0.792, 6.742], [8.727, 9.536, 7.253], [6.401, 2.826, 9.67], [3.847, 7.892, 7.807], [9.065, 1.543, 12.25], [3.892, 2.138, 5.784], [4.679, 3.568, 7.796], [0.535, 7.675, 8.141], [0.061, 2.708, 6.332], [7.029, 5.759, 13.849], [7.195, 4.681, 5.834], [7.486, 8.92, 6.421], [1.434, 8.998, 8.385], [0.747, 5.16, 5.322], [5.814, 7.146, 11.925], [3.81, 9.864, 5.961], [10.319, 7.07, 9.539], [7.812, 2.547, 12.044], [5.935, 9.62, 12.721], [3.52, 0.49, 12.269], [7.202, 4.192, 7.372], [10.064, 4.243, 5.983], [6.471, 4.693, 11.478], [4.135, 6.908, 11.635], [5.148, 2.332, 8.724], [7.341, 6.294, 5.773], [0.371, 0.977, 8.588], [3.816, 1.927, 11.431], [2.094, 10.4, 10.328], [2.702, 7.331, 5.449], [9.688, 4.899, 7.434], [8.979, 2.593, 8.408], [5.714, 4.137, 5.356], [3.619, 5.925, 12.799], [2.642, 2.92, 11.758], [8.592, 4.944, 9.686], [9.943, 1.676, 7.456], [7.876, 8.931, 11.056], [5.21, 1.019, 7.737], [3.289, 8.336, 11.697], [9.934, 0.871, 23.836], [8.272, 9.936, 18.091], [1.243, 1.997, 17.919], [1.185, 3.264, 21.82], [2.938, 4.682, 22.302], [1.185, 2.019, 23.408], [8.191, 7.264, 23.411], [9.891, 5.694, 18.494], [6.437, 4.683, 22.301], [8.089, 3.094, 19.756], [4.421, 1.444, 16.764], [8.189, 8.519, 19.591], [6.399, 2.138, 19.072], [1.458, 8.306, 16.237], [9.701, 1.926, 19.463], [8.196, 8.513, 21.829], [1.418, 2.746, 14.69], [1.187, 5.792, 22.021], [9.938, 9.928, 22.314], [1.189, 8.514, 21.828], [1.34, 3.058, 19.737], [10.426, 7.876, 15.126], [9.941, 8.56, 23.791], [2.936, 8.562, 23.784], [8.186, 2.017, 23.406], [2.935, 3.314, 23.777], [2.852, 9.669, 20.156], [6.574, 5.696, 18.285], [9.936, 3.313, 23.782], [4.686, 0.544, 22.018], [10.002, 9.697, 20.107], [0.993, 7.02, 17.929], [3.121, 7.244, 19.37], [8.172, 4.413, 18.261], [4.687, 8.554, 19.729], [2.815, 5.759, 17.917], [4.688, 5.796, 22.013], [6.315, 7.281, 19.442], [6.434, 3.313, 23.772], [9.905, 7.189, 19.91], [2.935, 9.93, 22.311], [0.94, 3.514, 16.432], [2.941, 6.119, 23.83], [7.735, 8.356, 14.351], [8.189, 0.54, 22.022], [3.085, 7.095, 16.35], [2.149, 10.114, 15.633], [9.886, 1.272, 16.301], [2.936, 0.874, 23.833], [6.301, 6.056, 16.385], [1.184, 0.542, 22.023], [4.684, 3.27, 21.818], [6.436, 9.931, 22.31], [1.17, 4.525, 18.368], [6.438, 6.12, 23.829], [6.44, 4.468, 20.214], [8.192, 3.264, 21.82], [8.189, 5.793, 22.018], [10.01, 0.493, 18.089], [4.69, 3.299, 19.689], [4.685, 2.019, 23.402], [4.69, 7.266, 23.408], [9.937, 6.118, 23.834], [9.938, 4.679, 22.306], [6.501, 9.654, 20.231], [1.188, 7.265, 23.413], [4.672, 4.815, 18.28], [6.439, 8.562, 23.782], [8.365, 6.996, 17.871], [4.688, 8.518, 21.826], [6.434, 0.873, 23.831], [1.167, 8.327, 19.685], [9.922, 4.404, 20.184], [4.726, 9.594, 18.075], [1.042, 9.56, 17.97], [10.023, 4.979, 16.373], [2.902, 4.426, 20.19], [4.66, 6.237, 14.881], [8.379, 6.609, 15.53], [10.377, 2.362, 12.655], [3.157, 1.989, 19.624], [6.232, 10.432, 15.23], [5.016, 8.242, 14.64], [8.491, 6.504, 11.689], [2.966, 0.486, 17.958], [9.48, 8.695, 12.876], [0.442, 0.804, 14.389], [1.291, 4.016, 12.761], [6.247, 0.46, 17.373], [4.11, 0.574, 14.699], [2.62, 4.551, 16.275]]}, "structure_after_r2SCAN": {"cell_angstrom": [10.5, 10.5, 29.0], "elements": "O O O Si O O Si O O Si Si Si O O Si Si O Si O Si O Si Si Si O O Si O Si O O O Si Si O O Si O O Si O O Si O O O O O O O O O O Si O Si Si O O Si O O O O O O O O Si O O O O O O O Hf Hf Hf Hf Hf Hf O Hf O Hf O O O O Hf O Hf O O O Hf O O Hf O O O O O O Hf Hf O O O O Hf Hf O O O O O O O O O O Hf O O O O O Hf Hf Hf Hf O Hf O Hf O O O O O Hf O O O O O Tb Tb O O O O O Tb Ca Tb Tb Tb Ca O", "tags": "1001000010000011101111011111001000101000010000101111001100011000011101012112222121111112122211222211221111112121212121112122212122112222121212211111111111111111111", "positions_angstrom": [[1.192, 9.782, 12.732], [1.394, 6.51, 7.421], [8.62, 4.161, 5.164], [9.517, 6.017, 10.515], [8.257, 10.079, 8.703], [5.277, 7.773, 5.635], [3.845, 8.242, 6.203], [9.301, 0.424, 6.602], [5.352, 8.585, 9.939], [4.896, 7.31, 8.914], [1.675, 0.043, 8.789], [8.517, 4.153, 8.292], [9.757, 8.275, 7.335], [2.667, 0.768, 7.752], [8.033, 10.491, 10.19], [6.476, 3.144, 11.27], [5.224, 2.462, 12.07], [6.628, 7.547, 6.489], [4.142, 6.383, 10.025], [2.463, 9.817, 11.767], [4.03, 1.885, 9.81], [6.27, 9.226, 14.143], [4.367, 3.67, 6.206], [6.19, 9.37, 11.084], [9.195, 0.919, 10.739], [0.135, 5.468, 11.492], [6.933, 6.022, 12.213], [9.065, 0.555, 13.282], [2.022, 5.938, 6.038], [6.277, 7.185, 8.056], [6.462, 0.377, 10.414], [3.202, 4.806, 6.072], [3.911, 0.792, 6.742], [8.727, 9.536, 7.253], [6.399, 2.858, 9.647], [3.847, 7.892, 7.807], [9.115, 1.728, 12.165], [3.892, 2.138, 5.784], [4.679, 3.568, 7.796], [0.535, 7.675, 8.141], [0.061, 2.708, 6.332], [7.084, 5.733, 13.777], [7.195, 4.681, 5.834], [7.486, 8.92, 6.421], [1.434, 8.998, 8.385], [0.747, 5.16, 5.322], [5.669, 7.098, 12.037], [3.81, 9.864, 5.961], [10.287, 7.096, 9.516], [7.813, 2.677, 12.013], [5.839, 9.714, 12.614], [3.484, 0.562, 12.241], [7.202, 4.192, 7.372], [10.064, 4.243, 5.983], [6.375, 4.743, 11.403], [4.055, 6.933, 11.618], [5.148, 2.332, 8.724], [7.341, 6.294, 5.773], [0.371, 0.977, 8.588], [3.813, 1.976, 11.397], [2.089, 10.428, 10.317], [2.702, 7.331, 5.449], [9.688, 4.899, 7.434], [8.979, 2.593, 8.408], [5.714, 4.137, 5.356], [3.4, 5.942, 12.722], [2.671, 3.009, 11.664], [8.607, 4.924, 9.694], [9.943, 1.676, 7.456], [7.859, 9.087, 11.068], [5.21, 1.019, 7.737], [3.254, 8.381, 11.672], [9.936, 1.236, 23.596], [8.302, 10.231, 17.878], [1.251, 2.303, 17.713], [1.187, 3.629, 21.58], [2.939, 5.046, 22.061], [1.187, 2.384, 23.168], [8.192, 7.628, 23.171], [9.892, 6.029, 18.298], [6.439, 5.047, 22.06], [8.104, 3.433, 19.527], [4.473, 1.776, 16.537], [8.179, 8.842, 19.367], [6.406, 2.483, 18.864], [1.473, 8.581, 16.052], [9.709, 2.271, 19.24], [8.198, 8.878, 21.588], [1.487, 3.01, 14.55], [1.188, 6.157, 21.78], [9.94, 10.292, 22.074], [1.19, 8.878, 21.587], [1.357, 3.363, 19.518], [10.441, 8.131, 14.969], [9.943, 8.925, 23.55], [2.938, 8.927, 23.544], [8.188, 2.381, 23.166], [2.936, 3.679, 23.536], [2.859, 10.029, 19.909], [6.582, 6.023, 18.11], [9.937, 3.677, 23.541], [4.687, 0.908, 21.777], [10.017, 10.052, 19.887], [0.997, 7.325, 17.752], [3.12, 7.586, 19.18], [8.18, 4.736, 18.02], [4.686, 8.899, 19.5], [2.805, 6.051, 17.797], [4.69, 6.161, 21.772], [6.301, 7.627, 19.244], [6.436, 3.678, 23.532], [9.906, 7.535, 19.708], [2.936, 10.295, 22.07], [0.971, 3.823, 16.244], [2.943, 6.484, 23.589], [7.69, 8.467, 14.173], [8.19, 0.905, 21.781], [3.09, 7.381, 16.226], [2.219, 10.39, 15.488], [9.903, 1.539, 16.101], [2.938, 1.238, 23.592], [6.299, 6.306, 16.215], [1.186, 0.906, 21.783], [4.685, 3.634, 21.577], [6.438, 10.296, 22.069], [1.154, 4.825, 18.163], [6.44, 6.484, 23.588], [6.451, 4.816, 19.98], [8.194, 3.629, 21.579], [8.191, 6.158, 21.777], [10.02, 0.798, 17.891], [4.715, 3.618, 19.455], [4.686, 2.384, 23.162], [4.691, 7.631, 23.167], [9.939, 6.482, 23.593], [9.94, 5.044, 22.065], [6.5, 10.022, 19.978], [1.19, 7.629, 23.172], [4.678, 5.13, 18.067], [6.441, 8.926, 23.541], [8.343, 7.302, 17.7], [4.689, 8.883, 21.585], [6.436, 1.238, 23.59], [1.169, 8.668, 19.471], [9.901, 4.76, 19.962], [4.741, 9.894, 17.824], [1.033, 9.863, 17.748], [10.054, 5.269, 16.163], [2.9, 4.782, 19.934], [4.572, 6.334, 14.822], [8.369, 6.73, 15.347], [10.43, 2.56, 12.521], [3.169, 2.334, 19.391], [6.248, 10.553, 15.083], [4.976, 8.356, 14.546], [8.332, 6.61, 11.548], [2.981, 0.793, 17.706], [9.494, 8.866, 12.83], [0.522, 1.044, 14.233], [1.446, 4.286, 12.667], [6.289, 0.756, 17.183], [4.192, 0.794, 14.527], [2.655, 4.877, 16.091]]}, "notes_on_the_results": {"known_limit": "Where our DFT code holds a lanthanide's 4f shell in the core, it uses pslibrary's PAW files with an added f projector. That projector was set by agreement with VASP, so a repeat in VASP isn't wholly independent. "}, "run_times": ["melt and quench of 2 cells with the learned potential PET-MAD, 64 runs (163 atoms): 2,043 to 5,479 s each on 4 vCPUs (AMD EPYC, Intel Xeon).", "r²SCAN relaxation in our DFT code, 127 runs (163 atoms): 131 to 1,026 s each on 16 vCPUs (AMD EPYC, Intel Xeon).", "HSE06 single point in our DFT code, 4 runs (163 atoms): 568 to 912 s each on 16 vCPUs (AMD EPYC, Intel Xeon)."]}